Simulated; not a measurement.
{"formula": "Eu3O(OH)4", "space_group": "P-3m1", "property": "plasma frequency and Fermi velocity", "method": {"name": "r²SCAN+rVV10", "program": "The DFT code and BoltzTraP2 26.3.1", "known_error": "In our tests on 28 metals, its plasma frequencies missed the measured ones by 13% in the median and were mostly too high, most of all in the magnets Fe and FeSn, at 1.7 and 2.6 times the measured."}, "notes": ["BoltzTraP2 interpolated the bands from 416 irreducible k-points. The sums over the Fermi surface are at 300 K, without spin–orbit coupling. The plasma frequency is Drude's, unscreened. All electrons are taken to have one mean free path λ, which isn't calculated. Correlations that make electrons heavier are left out.", "These are the figures of the magnetic order that is given, and can change much with that order.", "The remaining notes are on the crystal's structure and ground state.", "r²SCAN can make the volume of a compound of divalent Eu 5% too small.", "Going by its formulas, the lowest mixture of competing phases holds more trivalent Eu than the crystal does. r²SCAN binds that ion too weakly, and so puts the crystal too low against that mixture, by up to about 130 meV per atom."], "caution": "Some of these results are doubtful; see the notes after them.", "structure": {"cell": {"a": 3.706, "c": 13.046}, "sites": [["Eu", "1a", 0, 0, 0], ["Eu", "2d", "1/3", "2/3", 0.3923], ["O", "1b", 0, 0, 0.5], ["O", "2d", "1/3", "2/3", 0.0945], ["O", "2d", "1/3", "2/3", 0.7054], ["H", "2d", "1/3", "2/3", 0.1684], ["H", "2d", "1/3", "2/3", 0.7794]], "relaxed_in": "r²SCAN+rVV10", "starting_structure": "a calculated one, made by putting other elements into a structure from the Materials Project or the Crystallography Open Database and relaxing it with the learned potential PET-OMat"}, "values": {"plasma_frequency_eV": 0.63, "rms_fermi_velocity_1e5_m_per_s": 1.04, "resistivity_times_mean_free_path_1e-16_ohm_m2": 196, "lowest_plasma_frequency_eV": 0.32, "highest_plasma_frequency_eV": 0.74, "resistivity_times_mean_free_path_along_best_axis_1e-16_ohm_m2": 140, "resistivity_times_mean_free_path_along_worst_axis_1e-16_ohm_m2": 915, "spin_polarisation_of_current_percent": 76}, "ground_state": {"method": "r²SCAN+rVV10", "program": "dft", "energy_above_hull_meV_per_atom": 78, "magnetic_order": "ferromagnetic", "kind_of_order_is_decided_in_this_method": false}, "notes_on_the_results": {"notes": ["The plasma frequency is 0.74 eV in the ab plane and 0.32 along c, with a root mean square of 0.63.", "The resistivity times λ is 140 × 10⁻¹⁶ Ω m² in the ab plane and 915 along c, with a harmonic mean of 196.", "The mean plasma frequency is 0.60 eV for the majority spin and 0.22 eV for the minority spin, which add in squares. In these sums the two spins have 0.18 and 0.00 states per eV and atom. With one relaxation time, the current's spin polarisation is 76%, in favour of the majority spin.", "r²SCAN+rVV10 puts europium's filled 4f states too high, so the real crystal may be a semiconductor, with no Fermi surface.", "In this method it has few carriers, whose number rests on a slight overlap of the bands, so these figures are only rough.", "The remaining notes are on the crystal's structure and ground state.", "The crystal's relaxation moved far from the starting structure.", "The magnetic order is undecided, since the lowest states are too close to rank with confidence.", "r²SCAN puts europium's filled 4f states too high, which often closes a gap, and then makes its magnetic order unreliable. In that functional the crystal's electrons nearly fill whole bands, so the real one may well be a semiconductor.", "r²SCAN+rVV10 can choose the wrong magnetic order in a metal."]}, "run_times": {"this_property": ["r²SCAN+rVV10 single point with band energies, 5 runs (12 atoms, 676 k-points, spin-polarised): from 17 s (bands at 77 k-points) to 31 s (bands at 416 k-points) on 16 vCPUs (Intel Xeon), summing to 2.0 min.", "BoltzTraP2, band interpolation and Boltzmann transport, 3 runs (12 atoms, 21 bands): from 7 s (77 irreducible k-points) to 8 s (416 irreducible k-points) on 4 vCPUs (AMD EPYC), summing to 22 s.", "Together these used 33 vCPU-minutes."]}}